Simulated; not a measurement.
{"formula": "Mg2V2O7", "space_group": "P2_1/c", "property": "point defect", "of": {"defect": "interstitial O"}, "method": {"name": "HSE06 supercell at one k-point, with the atoms held where r²SCAN left them after a search in PBEsol, and corrected for its size", "program": "VASP 6.6.1, with our DFT code for the band gap and the permittivities, and pydefect 0.10.1 for the correction"}, "notes": ["Charges from +2 to −2 were calculated, in a supercell of 88 atoms whose images lie 10.5 Å apart. There, at one mean-value k-point, away from Γ, VASP relaxed 17 defect structures with PBEsol, and then, with r²SCAN, the best at each charge that the defect held. A relaxation stops, often at its first step in the second functional, once it is predicted to gain under 4 meV more in the first or 8 meV in the second, and that gain is counted. One that runs out of steps may have up to 50 meV left. The size correction (after Kumagai and Oba) uses a static permittivity of 7.2 to 9.2 by axis.", "Each charge's spin was chosen at a k-point that splits degenerate levels, and in PBEsol unless another came close there, so a higher one may be the true one. Only its likeliest places were calculated, so a lower one may have been missed. Only the nearest neighbours are listed, so longer bonds may be left out.", "In such a compound of V, HSE06's gap may be too wide as well as too narrow, and the levels' depths err with it.", "The remaining notes are on the crystal's structure and ground state.", "In our tests on thirteen oxides of pentavalent V, the gap in r²SCAN was from 13% narrower than the measured one to 30% wider, and more often wider."], "caution": "Some of these results are doubtful; see the notes after them.", "values": {"host_band_gap_eV": 4.78, "stable_charges": [2, 0, -2], "transition_levels": [{"charges": "+2/0", "above_valence_band_eV": 1.8, "below_conduction_band_eV": 2.99}, {"charges": "0/-2", "above_valence_band_eV": 3.3, "below_conduction_band_eV": 1.49}]}, "structure": {"cell": {"a": 6.602, "b": 8.388, "c": 9.457, "beta": 100.71}, "sites": [["Mg", "4e", 0.1469, 0.1215, 0.4637], ["Mg", "4e", 0.3077, 0.1105, 0.1811], ["V", "4e", 0.1931, 0.02, 0.8143], ["V", "4e", 0.3595, 0.7419, 0.0308], ["O", "4e", 0.0288, 0.0781, 0.2472], ["O", "4e", 0.149, 0.6216, 0.9956], ["O", "4e", 0.1718, 0.1309, 0.9598], ["O", "4e", 0.2519, 0.1406, 0.6845], ["O", "4e", 0.3226, 0.6278, 0.652], ["O", "4e", 0.3917, 0.6297, 0.3767], ["O", "4e", 0.4295, 0.1307, 0.399]], "relaxed_in": "r²SCAN", "starting_structure": "a measured one from the Crystallography Open Database"}, "ground_state": {"method": "r²SCAN", "program": "our DFT code", "energy_above_hull_meV_per_atom": 0, "magnetic_order": "none"}, "notes_on_the_results": {"notes": ["VASP then ran HSE06 on five of the defect's structures and on the perfect cell, with the atoms held. Those are the states that were stable in r²SCAN or might become so, and the hybrid hasn't tested any other charge. The valence-band top is the perfect cell's highest level, moved by r²SCAN's step from its k-point to the true top, and the gap of 4.8 eV is HSE06's by our DFT code.", "As the Fermi level rises through the gap, the defect's charge goes from +2 to 0, then −2. (+2/0) lies 1.80 eV above the valence-band top and 2.99 eV below the conduction-band bottom. It takes more than one electron at once (negative U), and there the charge +1 lies 0.62 eV higher. (0/−2) lies 3.30 eV above the valence-band top and 1.49 eV below the conduction-band bottom. It takes more than one electron at once (negative U), and there the charge −1 lies 0.62 eV higher.", "Counting from the valence-band top, the study from r²SCAN's energies, in the same gap, has (+2/0) at 1.74 eV; (0/−2) at 3.19 eV.", "At a charge of −2, it has 1 V at 1.63 Å. At a charge of 0, it has 1 O at 1.49 Å. At a charge of +2, with two unpaired electrons and 94% of the atoms' spin on two O, it has 1 O at 1.23 Å, and one V atom has moved 1.4 Å away from it.", "At a charge of +2, HSE06 leaves a force of 1.6 eV/Å, net of any in the perfect cell, on an atom, so that state might gain up to some tenths of an eV by relaxing."], "on_the_method": {"known_error": "This sort of defect wasn't checked systematically, but donors' levels deeper than 0.1 eV were 0.3 eV from measured ones on average, and anion vacancies' 0.5 eV."}}, "run_times": {"this_property": ["Our DFT code, r²SCAN single point (44 atoms, 24 k-points): 8 s on 16 vCPUs (AMD EPYC).", "Our DFT code, HSE06 single point with band energies (44 atoms, 12 k-points, bands at 3 k-points): 3.8 min on 16 vCPUs (AMD EPYC).", "Our DFT code, r²SCAN single point with band energies (44 atoms, 36 k-points, bands at 4 k-points): 12 s on 16 vCPUs (AMD EPYC).", "Our DFT code, r²SCAN DFPT Γ-point phonons, permittivity and Born charges with their ground state (44 atoms, 24 k-points, further k-points of its own for the field's response): 3.5 min on 16 vCPUs (AMD EPYC).", "pydefect, finite-size charge corrections, 20 runs: 2 to 3 s each on 4 vCPUs, summing to 45 s.", "Its runs, timed or not, include those on the perfect crystal, and the semilocal search for the defect's structures."]}}